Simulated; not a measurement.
{"formula": "C5H10N2O6", "space_group": "P2_1", "property": "electric field gradients and quadrupole couplings", "method": {"name": "r²SCAN+rVV10", "program": "dft", "known_error": "In our tests on 74 crystals, 83 quadrupole couplings of various elements lay typically 10% from the measured ones, and within 25% four times in five, though small ones can be far off."}, "notes": ["The gradients are for atoms at rest. Vzz is the tensor's principal value of largest size. A coupling is the size of eQVzz/h, for the isotope's tabulated quadrupole moment Q (Stone, IAEA, INDC(NDS)-0833, 2021). A site's number counts its element's sites in the structure's order.", "Our tests had no ²H, and no ¹⁴N in a molecule. Where water or a CH₃, NH₃ or NH₄ group turns, a measured coupling is an average, and can be far smaller.", "The remaining notes are on the crystal's structure and ground state.", "In a crystal of molecules, the gap in r²SCAN+rVV10 was typically 35 to 45% narrower than by G₀W₀ in our tests."], "caution": "Some of these results are doubtful; see the notes after them.", "values": {"sites": {"C1": {"Vzz_1e21_V_per_m2": 4.11, "asymmetry": 0.79}, "C2": {"Vzz_1e21_V_per_m2": 2.94, "asymmetry": 0.09}, "C3": {"Vzz_1e21_V_per_m2": 1.15, "asymmetry": 0.68}, "C4": {"Vzz_1e21_V_per_m2": 3.96, "asymmetry": 0.73}, "C5": {"Vzz_1e21_V_per_m2": 3.44, "asymmetry": 0.28}, "H1": {"Vzz_1e21_V_per_m2": 2.41, "asymmetry": 0.14, "isotope": "2H", "quadrupole_coupling_size_MHz": 0.166, "highest_NQR_line_MHz": 0.131}, "H2": {"Vzz_1e21_V_per_m2": 3.6, "asymmetry": 0.17, "isotope": "2H", "quadrupole_coupling_size_MHz": 0.249, "highest_NQR_line_MHz": 0.197}, "H3": {"Vzz_1e21_V_per_m2": 3.58, "asymmetry": 0.16, "isotope": "2H", "quadrupole_coupling_size_MHz": 0.247, "highest_NQR_line_MHz": 0.196}, "H4": {"Vzz_1e21_V_per_m2": 3.42, "asymmetry": 0.19, "isotope": "2H", "quadrupole_coupling_size_MHz": 0.236, "highest_NQR_line_MHz": 0.188}, "H5": {"Vzz_1e21_V_per_m2": 3.37, "asymmetry": 0.19, "isotope": "2H", "quadrupole_coupling_size_MHz": 0.233, "highest_NQR_line_MHz": 0.186}, "H6": {"Vzz_1e21_V_per_m2": 2.99, "asymmetry": 0.15, "isotope": "2H", "quadrupole_coupling_size_MHz": 0.207, "highest_NQR_line_MHz": 0.163}, "H7": {"Vzz_1e21_V_per_m2": 2.71, "asymmetry": 0.06, "isotope": "2H", "quadrupole_coupling_size_MHz": 0.187, "highest_NQR_line_MHz": 0.143}, "H8": {"Vzz_1e21_V_per_m2": 1.88, "asymmetry": 0.2, "isotope": "2H", "quadrupole_coupling_size_MHz": 0.13, "highest_NQR_line_MHz": 0.104}, "H9": {"Vzz_1e21_V_per_m2": 2.7, "asymmetry": 0.06, "isotope": "2H", "quadrupole_coupling_size_MHz": 0.186, "highest_NQR_line_MHz": 0.142}, "H10": {"Vzz_1e21_V_per_m2": 2.49, "asymmetry": 0.07, "isotope": "2H", "quadrupole_coupling_size_MHz": 0.172, "highest_NQR_line_MHz": 0.132}, "O1": {"Vzz_1e21_V_per_m2": -14.4, "asymmetry": 0.16, "isotope": "17O", "quadrupole_coupling_size_MHz": 8.92, "highest_NQR_line_MHz": 2.66}, "O2": {"Vzz_1e21_V_per_m2": 12.4, "asymmetry": 0.29, "isotope": "17O", "quadrupole_coupling_size_MHz": 7.67, "highest_NQR_line_MHz": 2.27}, "O3": {"Vzz_1e21_V_per_m2": -13.7, "asymmetry": 0.22, "isotope": "17O", "quadrupole_coupling_size_MHz": 8.5, "highest_NQR_line_MHz": 2.53}, "O4": {"Vzz_1e21_V_per_m2": -15.6, "asymmetry": 0.99, "isotope": "17O", "quadrupole_coupling_size_MHz": 9.65, "highest_NQR_line_MHz": 2.56}, "O5": {"Vzz_1e21_V_per_m2": 12.5, "asymmetry": 0.62, "isotope": "17O", "quadrupole_coupling_size_MHz": 7.76, "highest_NQR_line_MHz": 2.18}, "O6": {"Vzz_1e21_V_per_m2": 12.2, "asymmetry": 0.25, "isotope": "17O", "quadrupole_coupling_size_MHz": 7.57, "highest_NQR_line_MHz": 2.25}, "N1": {"Vzz_1e21_V_per_m2": -8.11, "asymmetry": 0.28, "Vzz_axis": "at 84° to the line to its nearest atom, an H", "isotope": "14N", "quadrupole_coupling_size_MHz": 4.01, "highest_NQR_line_MHz": 3.29}, "N2": {"Vzz_1e21_V_per_m2": -7.92, "asymmetry": 0.29, "Vzz_axis": "at 82° to the line to its nearest atom, an H", "isotope": "14N", "quadrupole_coupling_size_MHz": 3.92, "highest_NQR_line_MHz": 3.22}}}, "structure": {"cell": {"a": 6.609, "b": 6.799, "c": 8.763, "beta": 93.74}, "sites": [["C", "2a", 0.0804, 0, 0.0189], ["C", "2a", 0.2662, 0.5041, 0.4568], ["C", "2a", 0.3004, 0.0525, 0.0224], ["C", "2a", 0.3207, 0.9537, 0.7432], ["C", "2a", 0.3812, 0.1003, 0.869], ["H", "2a", 0.1182, 0.4033, 0.8487], ["H", "2a", 0.1306, 0.3312, 0.2896], ["H", "2a", 0.135, 0.6706, 0.2839], ["H", "2a", 0.2357, 0.2093, 0.4526], ["H", "2a", 0.2454, 0.7993, 0.4401], ["H", "2a", 0.3547, 0.3282, 0.7213], ["H", "2a", 0.3288, 0.1776, 0.0989], ["H", "2a", 0.3389, 0.675, 0.699], ["H", "2a", 0.3867, 0.9315, 0.0765], ["H", "2a", 0.4522, 0.5892, 0.1167], ["O", "2a", 0.0334, 0.4895, 0.0967], ["O", "2a", 0.0227, 0.9614, 0.1572], ["O", "2a", 0.27, 0.0033, 0.6122], ["O", "2a", 0.3253, 0.2939, 0.8275], ["O", "2a", 0.3546, 0.5064, 0.5893], ["O", "2a", 0.3433, 0.7715, 0.7898], ["N", "2a", 0.2184, 0.3325, 0.3882], ["N", "2a", 0.2276, 0.6722, 0.3801]], "relaxed_in": "r²SCAN+rVV10", "starting_structure": "a measured one from the Crystallography Open Database"}, "ground_state": {"method": "r²SCAN+rVV10", "program": "dft", "energy_above_hull_meV_per_atom": 115, "magnetic_order": "none"}, "notes_on_the_results": {"notes": ["By Löwdin's projections, N1's p orbital along the axis of Vzz holds 1.69 electrons, and the two across it 1.29 each on average; N2's p orbital along the axis of Vzz holds 1.69 electrons, and the two across it 1.29 each on average. These counts move charge from anions to cations, so they compare only between sites with like neighbours, and to about 0.03 electron. In our tests such counts followed large changes of a gradient, but not always those of about 10%.", "Where the asymmetry is near 1, Vzz's sign and axis say little.", "The remaining notes are on the crystal's structure and ground state.", "Its volume ends 5% smaller than in the measured structure from which it began. The calculation leaves out thermal and zero-point expansion."]}, "run_times": {"this_property": ["r²SCAN+rVV10 single point with electric field gradients (46 atoms, 96 k-points): 14 s on 16 vCPUs (Intel Xeon).", "r²SCAN+rVV10 single point (46 atoms, 96 k-points): 34 s on 16 vCPUs (Intel Xeon).", "Together these used 13 vCPU-minutes."]}}